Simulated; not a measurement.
{"formula": "CeRh2Si", "space_group": "Cmcm", "property": "electric field gradients and quadrupole couplings", "method": {"name": "r²SCAN", "program": "dft", "known_error": "In our tests on 74 crystals, none a known magnet or with a U, 83 quadrupole couplings lay typically 10% from the measured ones, but small ones can be far off, and in four salts with nearly degenerate d orbitals Fe's Mössbauer splittings were mostly 1.6 to 3 times too large."}, "notes": ["The gradients are for atoms at rest. Vzz is the tensor's principal value of largest size. A site's number counts its element's sites in the structure's order.", "Spin–orbit coupling is left out, which can move the gradients at and beside Ce. In our tests it moved some heavy elements' by next to nothing, and Bi's in Bi₂Se₃ by over half.", "The gradients are those of the magnetic state, whose order, uneven filling of the orbitals or slight distortion can give a site a gradient or an asymmetry that the structure's symmetry forbids. Where it makes a site's atoms differ, the largest is given.", "The remaining notes are on the crystal's structure and ground state.", "r²SCAN leaves the 4f electron of trivalent Ce at the Fermi level, which can make an insulator a metal. A partly filled 4f shell has several states in r²SCAN, and a calculation can end in one that is up to 0.1 eV per atom above the lowest.", "r²SCAN can give a metal moments that are too large, or that the real one lacks, and can choose the wrong order."], "caution": "Some of these results are doubtful; see the notes after them.", "values": {"sites": {"Ce": {"Vzz_1e21_V_per_m2": null}, "Rh1": {"Vzz_1e21_V_per_m2": -11.5, "asymmetry": 0.82, "Vzz_axis": "along b (towards a neighbouring Si)"}, "Rh2": {"Vzz_1e21_V_per_m2": 3.04, "asymmetry": 0.1, "Vzz_axis": "along b"}, "Si": {"Vzz_1e21_V_per_m2": -1.69, "asymmetry": 0.04}}}, "structure": {"cell": {"a": 4.009, "b": 18.05, "c": 4.033}, "sites": [["Ce", "4c", 0, 0.0983, 0.25], ["Rh", "4c", 0, 0.4509, 0.25], ["Rh", "4c", 0, 0.7502, 0.25], ["Si", "4c", 0, 0.3202, 0.25]], "relaxed_in": "r²SCAN", "starting_structure": "a measured one from the Crystallography Open Database"}, "ground_state": {"method": "r²SCAN", "program": "dft", "energy_above_hull_meV_per_atom": 0, "magnetic_order": "ferromagnetic"}, "notes_on_the_results": {"notes": ["In 10²¹ V/m², Vzz comes out as −2.5 (asymmetry 0.00) at Ce. That isn't given as a value, since the f shell may be partly filled, and this calculation can't be relied on for which of its orbitals are filled.", "By Löwdin's projections, Rh1's d orbitals hold 8.42 electrons, and dxy + dx²−y² − (dxz + dyz)/2 − dz² is +0.11, with z along the axis of Vzz; Rh2's d orbitals hold 8.37 electrons, and dxy + dx²−y² − (dxz + dyz)/2 − dz² is −0.13, with z along the axis of Vzz. These counts move charge from anions to cations, so they compare only between sites with like neighbours, and to about 0.03 electron. A positive imbalance makes Vzz more positive, but uneven p orbitals, which aren't counted, often outweigh it.", "At Si, a coarser mesh of k-points may change the gradient by up to a quarter, or by 0.04 × 10²¹ V/m² where it is small.", "Where the asymmetry is near 1, Vzz's sign and axis say little."]}, "run_times": {"this_property": ["r²SCAN single point with electric field gradients, 2 runs (8 atoms, spin-polarised): 2.5 min (1,404 k-points) and 3.0 min (2,700 k-points) on 16 vCPUs (AMD EPYC).", "r²SCAN single point (8 atoms, 576 k-points, spin-polarised): 73 s on 16 vCPUs (AMD EPYC).", "Together these used 1.8 vCPU-hours."]}}